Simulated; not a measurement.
{"formula": "Cr2CoRh9", "space_group": "P4/mmm", "property": "electric field gradients and quadrupole couplings", "method": {"name": "r²SCAN", "program": "dft", "known_error": "In our tests on 74 crystals, none a known magnet or with a U, 83 quadrupole couplings lay typically 10% from the measured ones, but small ones can be far off, and in four salts with nearly degenerate d orbitals Fe's Mössbauer splittings were mostly 1.6 to 3 times too large."}, "notes": ["The gradients are for atoms at rest. Vzz is the tensor's principal value of largest size. A coupling is the size of eQVzz/h, for the isotope's tabulated quadrupole moment Q (Stone, IAEA, INDC(NDS)-0833, 2021). A site's number counts its element's sites in the structure's order.", "The gradients are those of the magnetic state, whose order, uneven filling of the orbitals or slight distortion can give a site a gradient or an asymmetry that the structure's symmetry forbids. Where it makes a site's atoms differ, the largest is given. An NQR line leaves out the hyperfine field of that order, which would split it.", "The remaining notes are on the crystal's structure and ground state.", "r²SCAN puts the magnetic metals Cr, Fe and Co too low in energy beside many of their compounds, so one that has been made can seem unstable, most of all where that element is among its competing phases.", "r²SCAN can give a metal moments that are too large, or that the real one lacks, and can choose the wrong order."], "caution": "Some of these results are doubtful; see the notes after them.", "values": {"sites": {"Cr": {"Vzz_1e21_V_per_m2": -0.15, "asymmetry": 0.0, "isotope": "53Cr", "quadrupole_coupling_size_MHz": 0.553, "highest_NQR_line_MHz": 0.277}, "Co": {"Vzz_1e21_V_per_m2": 3.87, "asymmetry": 0.0, "Vzz_axis": "along c", "isotope": "59Co", "quadrupole_coupling_size_MHz": 39.3, "highest_NQR_line_MHz": 8.42}, "Rh1": {"Vzz_1e21_V_per_m2": 0.32, "asymmetry": 0.0}, "Rh2": {"Vzz_1e21_V_per_m2": -2.31, "asymmetry": 0.49}, "Rh3": {"Vzz_1e21_V_per_m2": -2.73, "asymmetry": 0.0}, "Rh4": {"Vzz_1e21_V_per_m2": -1.67, "asymmetry": 0.08}}}, "structure": {"cell": {"a": 3.781, "c": 11.305}, "sites": [["Cr", "2g", 0, 0, 0.3322], ["Co", "1a", 0, 0, 0], ["Rh", "1c", 0.5, 0.5, 0], ["Rh", "2e", 0, 0.5, 0.5], ["Rh", "2h", 0.5, 0.5, 0.3328], ["Rh", "4i", 0, 0.5, 0.1641]], "relaxed_in": "r²SCAN", "starting_structure": "a calculated one from the Alexandria database"}, "ground_state": {"method": "r²SCAN", "program": "dft", "energy_above_hull_meV_per_atom": 13, "magnetic_order": "ferrimagnetic"}, "notes_on_the_results": {"notes": ["By Löwdin's projections, Co's d orbitals hold 7.57 electrons, and dxy + dx²−y² − (dxz + dyz)/2 − dz² is +0.14, with z along the axis of Vzz. These counts move charge from anions to cations, so they compare only between sites with like neighbours, and to about 0.03 electron. A positive imbalance makes Vzz more positive, but uneven p orbitals, which aren't counted, often outweigh it.", "At Cr, Rh1, Rh2, Rh3 and Rh4, a coarser mesh of k-points may change the gradient by up to a quarter, or by 0.04 × 10²¹ V/m² where it is small."]}, "run_times": {"this_property": ["r²SCAN single point with electric field gradients, 2 runs (12 atoms, spin-polarised): 34 s (486 k-points) and 60 s (1,152 k-points) on 16 vCPUs (AMD EPYC).", "r²SCAN single point (12 atoms, 486 k-points, spin-polarised): 39 s on 16 vCPUs (AMD EPYC).", "Together these used 35 vCPU-minutes."]}}